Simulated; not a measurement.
{"formula": "CdZn3Te4", "space_group": "P-43m", "property": "point defect", "of": {"defect": "Te on Cd's site"}, "method": {"name": "r²SCAN+rVV10 supercell at one k-point, searched from several starting structures in PBEsol, corrected for its size, and set against HSE06's band edges", "program": "VASP 6.6.1, with our DFT code for the band edges and the permittivity, and pydefect 0.10.1 for the correction", "known_error": "This sort of defect wasn't checked systematically, but donors' levels deeper than 0.1 eV were 0.4 eV from measured ones on average, and anion vacancies' 0.6 eV; formation energies were 0.5 eV off for Schottky and Frenkel pairs, nearly all in halides, and a like calculation of neutral oxygen vacancies was 0.8 eV off."}, "notes": ["Charges from +4 to −2 were calculated, in a supercell of 48 atoms whose images lie 10.7 Å apart. There, at one mean-value k-point, away from Γ, VASP relaxed 24 defect structures with PBEsol, and then, with r²SCAN+rVV10, the best at each charge that the defect held. A relaxation stops, often at its first step in the second functional, once it is predicted to gain under 4 meV more in the first or 8 meV in the second, and that gain is counted. One that runs out of steps may have up to 50 meV left. The size correction (after Kumagai and Oba) uses a static permittivity of 10.5.", "The remaining notes are on the crystal's structure and ground state.", "The gap in r²SCAN+rVV10 is typically 20 to 30% too narrow, by our tests.", "With spin–orbit coupling a gap in r²SCAN+rVV10 is usually too narrow, so it needn't be nearer the real one than the gap without."], "caution": "Some of these results are doubtful; see the notes after them.", "values": {"host_band_gap_eV": 2.04, "stable_charges": [2, 1, 0, -2], "further_charges_may_be_stable": true, "transition_levels": [{"charges": "+2/+1", "above_valence_band_eV": 0.27, "below_conduction_band_eV": 1.77}, {"charges": "+1/0", "above_valence_band_eV": 0.56, "below_conduction_band_eV": 1.48}, {"charges": "0/-2", "above_valence_band_eV": 1.43, "below_conduction_band_eV": 0.61}], "formation_energy_with_fermi_level_at_valence_band_top_eV": {"+3": 1.64, "+2": 1.01, "+1": 1.28, "0": 1.84, "-1": 3.29, "-2": 4.7}, "formation_energy_with_fermi_level_in_mid_gap_eV": 1.84, "growth_for_these_energies": {"favours_the_defect": "most", "chemical_potentials_from_elements_at_0_K_eV": {"Te": 0.0, "Cd": -1.03}, "in_equilibrium_with": ["the phases into which the crystal would decompose, in its place", "elemental Te", "solid ZnTe from the Materials Project"]}, "opposite_growth": {"chemical_potentials_from_elements_at_0_K_eV": {"Te": -1.03, "Cd": 0.0}, "in_equilibrium_with": ["the phases into which the crystal would decompose, in its place", "elemental Cd", "solid ZnTe from the Materials Project"], "adds_to_formation_energy_eV": 2.07}, "unpaired_electrons": {"+2": 0, "+1": 1, "0": 0, "-2": 0}, "capture_of_a_carrier": {"charge_before": -2, "captures": "hole", "zero_phonon_line_eV": 1.41, "relaxation_energy_eV": 0.32, "mean_phonon_energy_meV": 14, "huang_rhys_factor": 23.1, "classical_barrier_to_nonradiative_capture_eV": 0.92, "emission_peak_if_radiative_eV": 1.09, "emission_width_at_300_K_eV": 0.31}}, "structure": {"cell": {"a": 6.192}, "sites": [["Cd", "1a", 0, 0, 0], ["Zn", "3c", 0, 0.5, 0.5], ["Te", "4e", 0.2598, 0.2598, 0.2598]], "relaxed_in": "r²SCAN+rVV10", "starting_structure": "an ordered model of a disordered alloy, made by putting other elements into a structure from the Materials Project or the Crystallography Open Database and relaxing it with the learned potential PET-OMat"}, "ground_state": {"method": "r²SCAN+rVV10", "program": "our DFT code", "energy_above_hull_meV_per_atom": 11, "magnetic_order": "none"}, "notes_on_the_results": {"notes": ["Aligned by the mean electrostatic potential, HSE06's valence-band top lies 0.25 eV below r²SCAN+rVV10's, and its conduction-band bottom 0.23 eV above r²SCAN+rVV10's, whose gap is 1.57 eV with the supercell's settings. These values leave out spin–orbit coupling, which narrows the ground state's gap by 0.27 eV. Unless it is said below, a deep level stays put while those edges move, so its depth changes by that edge's shift.", "The level (0/−2) takes more than one electron at once, but there the charge −1 lies 0.02 eV higher, so near that a negative U isn't shown.", "At a charge of +2, it has 4 Te at 2.93 to 2.96 Å, where Cd had 4 Te at 2.79 Å. At a charge of +1, with one unpaired electron and 83% of the atoms' spin on two Te, it has 4 Te at 2.91 to 3.33 Å, where Cd had 4 Te at 2.79 Å, and lies 0.6 Å off the site. At a charge of 0, it has 3 Te at 2.89 to 2.93 Å, where Cd had 4 Te at 2.79 Å, and lies 1.0 Å off the site. At a charge of −2, it has 1 Zn at 2.58 Å and 1 Te at 2.69 Å, where Cd had 4 Te at 2.79 Å, and lies 1.8 Å off the site, and one Te atom has moved 1.2 Å away from the defect's site.", "These energies put the crystal 11 meV per atom above its competing phases of other formulas, which is within the functional's error, so it is taken as level with them, which narrows the chemical potentials' range or fixes them.", "At a charge of −2 the defect can capture a hole from the valence-band top, which frees 1.41 eV. The atoms then move, by 9.2 amu^½ Å in mass-weighted distance, and give 0.32 eV to phonons, so the emission peaks at 1.09 eV. Of that relaxation, 0.07 eV is the correction for the cell's size, mostly for the ions' polarisation beyond it. The motion and its forces are only those within the cell. By the forces that set off that motion, the phonons' mean energy is 14 meV, and so the Huang–Rhys factor is 23. That makes the band 0.16 eV wide at half its height in the cold, and 0.31 eV at 300 K. The two states' parabolas cross 0.92 eV up, which is the classical barrier to capture without light. Any error in HSE06's gap passes into these energies. This capture is at the level (−1/−2), 1.41 eV above the valence-band top and 0.63 eV below the conduction-band bottom. That isn't among the levels above, since the state at a charge of −1 misses being stable by 0.02 eV where it comes nearest. In that state, with one unpaired electron and 48% of the atoms' spin on one Te, it has 1 Zn at 2.73 Å and 3 Te at 2.77 to 3.22 Å, where Cd had 4 Te at 2.79 Å, and lies 1.4 Å off the site, and one Te atom has moved 1.0 Å away from the defect's site. Stiff modes rule the phonons' mean energy, so the Huang–Rhys factor is a lower bound. In our tests in GaN, this method's emission peaks were 0.15 to 0.9 eV too low.", "That near the valence-band top, and at so high a charge, (+2/+1) may not lie in the gap at all, given the error of the correction for the cell's size.", "These numbers aren't settled, and are only for information. With the Fermi level at the valence-band top, the formation energy came out at 3.17 eV at a charge of +4.", "The size correction reaches 1.8 eV, so the energy at a charge of +3 is less sure. Places off the site weren't searched at a charge of +4, and so small an ion may lie lower at one. Only the nearest neighbours are listed, so longer bonds may be left out."]}, "run_times": {"this_property": ["Our DFT code, r²SCAN single point, 2 runs (8 atoms): 6 s (54 k-points) and 10 s (256 k-points) on 4 vCPUs (AMD EPYC).", "Our DFT code, r²SCAN single point with band energies, 3 runs (8 atoms): from 6 s (5×5×5 k-mesh, bands at 4 k-points) to 10 s (54 k-points, bands at 19 k-points) on 4 vCPUs (AMD EPYC), summing to 25 s.", "Our DFT code, HSE06 single point with band energies (8 atoms, 54 k-points, bands at 1 k-point): 18 s on 16 vCPUs (AMD EPYC).", "Our DFT code, r²SCAN DFPT Γ-point phonons, permittivity and Born charges with their ground state (8 atoms, 54 k-points, 6×6×6 k-mesh for the density and further k-points of its own for the field's response): 75 s on 4 vCPUs (AMD EPYC).", "pydefect, finite-size charge corrections, 27 runs: 2 to 3 s each on 4 vCPUs, summing to 57 s.", "Its runs, timed or not, include those on the perfect crystal, and any on an element, but not those behind its hull of competing phases."]}}